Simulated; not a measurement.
{"formula": "Ge4TeSe3", "space_group": "R3m", "property": "core-level binding energy in X-ray photoemission", "of": {"line": "Ge 3d5/2"}, "method": {"name": "HSE06 without the valence electrons' spin–orbit coupling, with a core electron taken out of one atom in a supercell of 32 atoms, and the valence electrons relaxed (ΔSCF)", "program": "dft", "known_error": "In our tests without moments, this calculation in HSE06 put 15 measured lines of elements past Ti too low by 0.4 to 2.8 eV, so only differences between one element's crystals should be set against measurements."}, "notes": ["The hole leaves the supercell charged. The DFT code adds 0.08 eV for its periodic images, with the electrons' permittivity of 26.7 to 30.1 that it gives in r²SCAN.", "Counted from the valence band's top, an energy tells as much of that top as of the atom's charge, and a spectrum that is counted from the Fermi level would lie higher.", "If the valence band's top is mainly of the p states of Te, spin–orbit coupling would raise it, and the energy with it, by tenths of an eV.", "The sites of Ge are numbered as the structure lists them, and a value without a site is the mean over its atoms.", "The energies are the calculation's own, with no measured line to set their scale. In the supercell, the DFT code's search for a lower state of the electrons was off. Satellites, vibrations and surfaces are left out.", "The remaining notes are on the crystal's structure and ground state.", "The ground state's two gaps alone don't show whether spin–orbit coupling has inverted the bands.", "With spin–orbit coupling a gap in r²SCAN+rVV10 is usually too narrow, unless the bands are inverted, so it needn't be nearer the real one than the gap without."], "caution": "The crystal's structure or ground state is in some doubt; see the notes after the results.", "values": {"binding_energy_from_the_valence_band_top_eV": 29.64, "binding_energy_from_the_valence_band_top_by_site_eV": {"Ge1": 29.89, "Ge2": 29.56}, "counted_from": "the valence band's top"}, "structure": {"cell": {"a": 7.955, "c": 10.702}, "sites": [["Ge", "3a", 0, 0, 0], ["Ge", "9b", 0.1599, 0.8401, 0.3338], ["Te", "3a", 0, 0, 0.5296], ["Se", "9b", 0.1672, 0.8328, 0.8763]], "relaxed_in": "r²SCAN+rVV10", "starting_structure": "an ordered model of a disordered alloy, made by putting other elements into a structure from the Materials Project or the Crystallography Open Database and relaxing it with the learned potential PET-OMat"}, "ground_state": {"method": "r²SCAN+rVV10", "program": "dft", "energy_above_hull_meV_per_atom": 65, "magnetic_order": "none"}, "notes_on_the_results": {"notes": ["The same calculation in plain r²SCAN gives a mean of 30.42 eV. Part of that difference is the core's own, and alike in all of the element's crystals.", "The energies include +0.07 eV, by which a finer search of the k-points moves their zero in the ground state's own functional.", "The remaining notes are on the crystal's structure and ground state.", "In r²SCAN+rVV10, a gap as narrow as this crystal's is often half the real one, or less."]}, "run_times": {"this_property": ["HSE06 single point (8 atoms, 108 k-points): 35 s on 16 vCPUs (AMD EPYC).", "r²SCAN DFPT permittivity and Born charges with their ground state (8 atoms, 196 k-points, 500-point k-mesh for the density and further k-points of its own for the field's response): 63 s on 16 vCPUs (AMD EPYC).", "pydefect, image-charge correction: 2 s on 4 vCPUs (AMD EPYC).", "HSE06 ΔSCF core-level binding energy from a ground state and a spin-polarised core-hole run, 2 runs (32 atoms, 3×3×3 k-mesh): 13 to 34 min each on 32 vCPUs (AMD EPYC).", "r²SCAN+rVV10 single point (8 atoms, 108 k-points): 7 s on 4 vCPUs (AMD EPYC).", "r²SCAN single point (8 atoms, 108 k-points): 7 s on 4 vCPUs (AMD EPYC).", "r²SCAN ΔSCF core-level binding energy from a ground state and a spin-polarised core-hole run, 2 runs (32 atoms, 3×3×3 k-mesh): 1.8 to 1.9 min each on 16 vCPUs (AMD EPYC).", "Together these used 27 vCPU-hours."]}}